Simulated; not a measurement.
{"material": "amorphous SiO₂/largely crystalline HfO₂ with an oxide layer of 50% La and 50% Lu", "family": "dipole layers between amorphous silica and largely crystalline hafnia", "design": {"dopant": "La", "codopant": "Lu", "share": 50}, "added_cations_1e14_per_cm2": {"La": 3.63, "Lu": 3.63}, "method": "Learned potentials made this structure. NEP89 quenched the two films, and PET-MAD relaxed them, and then, with every mass set to 25 u, melted the middle of the stack at 5000 K, held it at 3200 K for 4.5 ps, cooled it to 1400 K in 9 ps and then to 100 K, and relaxed it. r²SCAN at 500 eV (PAW, Γ point, dipole correction) then relaxed it for up to 12 steps, towards 0.12 eV/Å. Atoms tagged 0 stayed where the potentials put them, and those tagged 2 moved as one body. The undoped stacks' and crystalline oxides' values were calculated beforehand in the DFT code, with the same PAW files. A threshold shift is the vacuum step of a blank, which is the same stack with a layer of HfO₂, less this stack's.", "check_against_measurements": "This method missed its check: for six elements, differences between mean shifts were 0.32 V off, where 0.25 was allowed and predicting no change gives 0.44. That supports a large change's direction, and not its size. The other quantities are unchecked. No measured shift was compared for Lu.", "limits": "There is no silicon channel, gate metal or fixed charge, and the layer was put at the interface by hand. The potentials have no explicit long-range electrostatics. PET-MAD's energies favour large dipoles more than r²SCAN's do, so it probably exaggerates differences between layers. The slab's free faces can set its gap. The melt's height is fixed by an assumed volume for each oxide, which the added thickness mostly repeats.", "note": "This is one small glass. Its step scatters from glass to glass by 0.6 to 1.2 V, depending on the layer, so only the mean of many is a prediction. A state's shares are as the DFT code divides it among the atoms, and another division would give other shares.", "zero_of_the_shifts": "The blank only adds HfO₂ to HfO₂, which should shift nothing, yet its vacuum step lies 0.26 ± 0.05 V from that of the stack with no layer, for an unknown cause. So the zero of these shifts is unsure by about that much, and those from the blank were mostly more negative than the measured ones.", "threshold_shift_of_all_cells_V": {"mean": -0.413, "standard_error": 0.068, "cells": 128, "mean_from_the_stack_with_no_layer": -0.148}, "r2SCAN": {"vacuum_step_hafnia_less_silica_eV": -1.054, "slab_gap_eV": 4.267, "highest_filled_state_shares": {"Si": 0.0, "O": 0.96, "Hf": 0.04, "Lu": 0.0, "La": 0.0}, "lowest_empty_state_shares": {"Si": 0.01, "O": 0.39, "Hf": 0.23, "Lu": 0.02, "La": 0.36}, "threshold_shift_V": -0.472, "largest_force_left_eV_per_angstrom": 0.115, "dopants": {"La": {"effective_coordination_number": 4.92, "oxygen_bond_angstrom": 2.404, "share_of_its_oxygens_on_Si": 0.41, "share_of_its_oxygens_on_Hf": 0.71}, "Lu": {"effective_coordination_number": 4.86, "oxygen_bond_angstrom": 2.196, "share_of_its_oxygens_on_Si": 0.41, "share_of_its_oxygens_on_Hf": 0.65}}, "Si_O_Si_bridges": 42, "oxygens_on_one_Si": 13, "O_O_bonds": 0}, "structure_from_the_learned_potentials": {"cell_angstrom": [10.5, 10.5, 29.0], "elements": "Si Si O O Si O Si O Si Si O O O O O O Si O O Si O O Si O O O O O Si O O O O Si O O Si Si O O Si O Si Si O O Si Si O O O O O O Si O O O O O O O Si O O Si O Si Si O O Si O O O Hf Hf O Hf Hf O Hf Hf O O O O O O Hf O O O O O O O O O Hf Hf O O O Hf Hf O O O Hf O O O O Hf O Hf O O Hf Hf O Hf Hf Hf Hf O O O O O Hf O Hf O O O O O Hf O O O Hf O O Lu O O O O La Lu O Lu La La O O O Lu La O O", "tags": "10101111000111100010000110110000000110011110001110101001110001100001000111221222111212212211122122212112111212222121112212112121112222112121112211111111111111111111", "positions_angstrom": [[10.48, 2.368, 12.434], [3.743, 7.962, 6.108], [1.786, 8.078, 12.071], [6.683, 7.696, 8.003], [0.188, 8.266, 12.263], [1.285, 7.813, 9.426], [5.81, 8.399, 11.066], [2.727, 5.632, 9.171], [7.82, 4.75, 7.161], [2.595, 2.684, 7.438], [5.491, 1.182, 6.275], [2.939, 10.468, 12.446], [5.843, 2.838, 12.14], [3.247, 2.615, 12.348], [6.129, 9.734, 10.182], [7.615, 5.301, 8.68], [2.109, 6.927, 8.418], [10.08, 1.79, 8.274], [6.2, 6.966, 10.378], [6.416, 6.373, 8.888], [4.412, 10.348, 8.237], [3.906, 3.559, 7.757], [4.159, 0.345, 6.7], [8.977, 2.008, 12.951], [4.2, 8.408, 11.296], [9.396, 4.462, 6.998], [3.366, 1.27, 14.719], [4.444, 1.283, 10.497], [6.806, 7.455, 6.392], [1.114, 6.364, 7.286], [6.284, 1.548, 8.771], [2.072, 2.208, 8.874], [2.573, 7.153, 5.256], [4.028, 4.717, 8.878], [5.128, 5.672, 8.225], [0.301, 1.846, 10.888], [10.495, 8.774, 9.332], [6.64, 1.864, 7.206], [7.368, 5.939, 6.136], [1.076, 1.555, 13.429], [3.147, 8.862, 12.429], [10.23, 6.743, 12.808], [3.422, 7.47, 15.282], [9.496, 8.738, 6.464], [3.752, 9.564, 5.808], [1.523, 3.654, 6.764], [2.674, 1.367, 13.222], [0.694, 1.412, 9.383], [4.383, 3.993, 10.289], [0.493, 5.216, 5.068], [8.546, 7.841, 14.477], [6.892, 3.44, 6.929], [0.333, 3.911, 12.626], [9.544, 8.254, 8.025], [1.056, 6.641, 5.694], [9.873, 8.573, 10.845], [6.564, 8.482, 12.489], [0.651, 10.271, 9.275], [3.296, 7.754, 7.673], [2.926, 1.389, 6.547], [8.011, 1.134, 6.808], [1.891, 6.974, 14.996], [4.502, 2.706, 11.28], [10.473, 7.84, 5.511], [5.292, 7.533, 5.776], [9.605, 1.288, 6.78], [10.063, 10.273, 6.398], [5.32, 0.439, 9.444], [0.107, 3.94, 6.06], [7.954, 8.522, 5.921], [10.096, 2.412, 5.672], [9.01, 6.428, 13.862], [1.867, 1.165, 17.224], [8.654, 8.571, 19.485], [1.802, 4.074, 22.115], [8.521, 0.573, 23.497], [6.878, 4.171, 19.376], [4.52, 7.579, 21.921], [3.275, 0.576, 23.506], [5.936, 2.325, 22.396], [5.421, 7.594, 18.3], [6.499, 7.464, 14.283], [1.638, 0.522, 19.095], [9.772, 4.078, 21.91], [0.757, 2.203, 20.298], [9.771, 0.576, 21.914], [4.571, 2.329, 23.872], [6.025, 9.372, 20.31], [4.52, 0.579, 21.918], [0.688, 5.826, 22.396], [7.041, 6.244, 16.009], [3.5, 6.444, 16.853], [2.022, 4.148, 18.898], [9.769, 7.577, 21.911], [1.801, 7.578, 22.116], [9.399, 0.294, 15.749], [9.819, 2.328, 23.87], [7.379, 9.326, 23.92], [7.378, 5.821, 23.925], [5.172, 0.642, 19.461], [5.935, 9.326, 22.398], [3.333, 1.843, 19.567], [4.986, 3.802, 15.57], [2.128, 2.326, 23.932], [6.792, 7.566, 19.699], [8.908, 0.001, 19.986], [5.999, 5.772, 20.358], [2.129, 9.326, 23.931], [7.293, 0.66, 18.974], [3.273, 7.576, 23.508], [7.05, 0.575, 22.105], [4.521, 4.083, 21.921], [1.8, 0.576, 22.118], [0.509, 9.53, 20.315], [0.688, 2.325, 22.4], [5.719, 2.577, 20.222], [8.738, 5.637, 17.056], [7.975, 6.005, 18.881], [9.82, 9.322, 23.871], [8.524, 7.572, 23.497], [10.394, 3.899, 19.675], [7.377, 2.323, 23.919], [3.444, 8.19, 18.243], [5.316, 5.359, 16.645], [0.687, 9.325, 22.399], [0.242, 7.708, 19.357], [7.051, 4.076, 22.106], [1.345, 9.116, 17.981], [8.529, 3.135, 19.603], [1.974, 4.11, 15.757], [7.047, 7.574, 22.113], [3.273, 4.075, 23.507], [9.819, 5.823, 23.868], [8.524, 4.073, 23.495], [0.222, 5.817, 20.247], [9.981, 0.688, 18.551], [4.57, 5.826, 23.882], [10.25, 6.919, 17.531], [2.127, 5.826, 23.927], [3.66, 3.704, 19.94], [3.49, 9.895, 19.293], [10.073, 4.219, 17.659], [4.572, 9.328, 23.877], [5.933, 5.823, 22.404], [10.429, 9.394, 13.36], [3.556, 8.857, 16.269], [5.055, 0.119, 15.607], [9.678, 5.446, 15.013], [4.778, 4.309, 18.414], [2.157, 6.96, 19.072], [7.204, 4.054, 17.353], [6.954, 3.397, 13.874], [1.143, 5.099, 14.1], [7.622, 5.779, 13.339], [3.284, 2.626, 16.521], [8.271, 10.324, 13.827], [8.266, 1.728, 17.165], [6.431, 9.164, 15.186], [3.707, 8.494, 13.896], [6.805, 1.399, 15.059], [1.555, 5.546, 17.34], [0.924, 9.917, 15.823], [4.762, 6.527, 14.858], [4.983, 1.052, 17.472]]}, "structure_after_r2SCAN": {"cell_angstrom": [10.5, 10.5, 29.0], "elements": "Si Si O O Si O Si O Si Si O O O O O O Si O O Si O O Si O O O O O Si O O O O Si O O Si Si O O Si O Si Si O O Si Si O O O O O O Si O O O O O O O Si O O Si O Si Si O O Si O O O Hf Hf O Hf Hf O Hf Hf O O O O O O Hf O O O O O O O O O Hf Hf O O O Hf Hf O O O Hf O O O O Hf O Hf O O Hf Hf O Hf Hf Hf Hf O O O O O Hf O Hf O O O O O Hf O O O Hf O O Lu O O O O La Lu O Lu La La O O O Lu La O O", "tags": "10101111000111100010000110110000000110011110001110101001110001100001000111221222111212212211122122212112111212222121112212112121112222112121112211111111111111111111", "positions_angstrom": [[10.423, 2.382, 12.355], [3.743, 7.962, 6.108], [1.761, 8.083, 11.964], [6.683, 7.696, 8.003], [0.168, 8.275, 12.185], [1.274, 7.811, 9.412], [5.792, 8.429, 11.003], [2.728, 5.633, 9.172], [7.82, 4.75, 7.161], [2.595, 2.684, 7.438], [5.491, 1.182, 6.275], [2.812, 10.507, 12.3], [5.819, 2.787, 12.096], [3.193, 2.64, 12.268], [6.171, 9.741, 10.116], [7.615, 5.301, 8.68], [2.109, 6.927, 8.418], [10.08, 1.79, 8.274], [6.18, 6.973, 10.369], [6.416, 6.373, 8.888], [4.412, 10.348, 8.237], [3.906, 3.559, 7.757], [4.159, 0.345, 6.7], [8.924, 2.031, 12.861], [4.176, 8.481, 11.181], [9.396, 4.462, 6.998], [3.283, 1.251, 14.6], [4.423, 1.261, 10.476], [6.806, 7.455, 6.392], [1.114, 6.364, 7.286], [6.284, 1.548, 8.771], [2.072, 2.208, 8.874], [2.573, 7.153, 5.256], [4.028, 4.717, 8.878], [5.128, 5.672, 8.225], [0.276, 1.796, 10.852], [10.502, 8.785, 9.303], [6.64, 1.864, 7.206], [7.368, 5.939, 6.136], [1.013, 1.6, 13.373], [3.097, 8.913, 12.3], [10.194, 6.751, 12.674], [3.344, 7.506, 15.131], [9.496, 8.738, 6.464], [3.752, 9.564, 5.808], [1.523, 3.654, 6.764], [2.598, 1.389, 13.117], [0.706, 1.394, 9.36], [4.389, 3.994, 10.279], [0.493, 5.216, 5.068], [8.51, 7.822, 14.373], [6.892, 3.44, 6.929], [0.275, 3.929, 12.469], [9.544, 8.254, 8.025], [1.056, 6.641, 5.694], [9.837, 8.614, 10.79], [6.529, 8.552, 12.425], [0.69, 10.261, 9.215], [3.296, 7.754, 7.673], [2.926, 1.389, 6.547], [8.011, 1.134, 6.808], [1.81, 7.042, 14.806], [4.48, 2.691, 11.244], [10.473, 7.84, 5.511], [5.292, 7.533, 5.776], [9.605, 1.288, 6.78], [10.063, 10.273, 6.398], [5.321, 0.44, 9.431], [0.107, 3.94, 6.06], [7.954, 8.522, 5.921], [10.096, 2.412, 5.672], [8.959, 6.427, 13.707], [1.723, 1.194, 17.056], [8.51, 8.552, 19.24], [1.618, 4.078, 21.897], [8.338, 0.577, 23.279], [6.725, 4.164, 19.15], [4.336, 7.583, 21.704], [3.091, 0.58, 23.288], [5.752, 2.329, 22.178], [5.292, 7.583, 18.103], [6.447, 7.471, 14.181], [1.49, 0.521, 18.909], [9.588, 4.082, 21.693], [0.608, 2.213, 20.092], [9.587, 0.58, 21.697], [4.387, 2.333, 23.655], [5.906, 9.379, 20.094], [4.337, 0.583, 21.701], [0.504, 5.83, 22.179], [6.931, 6.192, 15.813], [3.379, 6.458, 16.655], [1.859, 4.154, 18.709], [9.586, 7.581, 21.694], [1.617, 7.581, 21.899], [9.395, 0.336, 15.572], [9.635, 2.332, 23.653], [7.195, 9.33, 23.703], [7.194, 5.825, 23.708], [5.033, 0.655, 19.247], [5.752, 9.33, 22.181], [3.18, 1.858, 19.345], [4.866, 3.813, 15.349], [1.944, 2.33, 23.714], [6.653, 7.552, 19.496], [8.712, -0.025, 19.779], [5.825, 5.757, 20.137], [1.945, 9.33, 23.713], [7.151, 0.685, 18.737], [3.089, 7.58, 23.29], [6.866, 0.579, 21.887], [4.337, 4.087, 21.703], [1.617, 0.58, 21.9], [0.35, 9.524, 20.113], [0.504, 2.329, 22.182], [5.557, 2.583, 20.012], [8.627, 5.619, 16.861], [7.816, 5.983, 18.669], [9.636, 9.326, 23.653], [8.34, 7.576, 23.28], [10.245, 3.906, 19.476], [7.193, 2.327, 23.702], [3.315, 8.194, 18.08], [5.183, 5.347, 16.44], [0.503, 9.329, 22.182], [0.099, 7.717, 19.138], [6.867, 4.08, 21.888], [1.222, 9.119, 17.792], [8.376, 3.141, 19.399], [1.894, 4.132, 15.587], [6.863, 7.577, 21.895], [3.089, 4.079, 23.29], [9.636, 5.827, 23.65], [8.34, 4.077, 23.278], [0.054, 5.829, 20.032], [9.837, 0.684, 18.405], [4.386, 5.83, 23.665], [10.124, 6.893, 17.328], [1.944, 5.83, 23.71], [3.497, 3.713, 19.73], [3.358, 9.898, 19.119], [9.922, 4.179, 17.45], [4.388, 9.332, 23.659], [5.75, 5.827, 22.186], [10.415, 9.404, 13.277], [3.478, 8.879, 16.128], [5.014, 0.128, 15.425], [9.609, 5.406, 14.834], [4.598, 4.263, 18.163], [2.018, 6.955, 18.869], [7.064, 4.039, 17.136], [6.936, 3.44, 13.796], [1.128, 5.134, 13.91], [7.57, 5.81, 13.156], [3.19, 2.633, 16.412], [8.221, 10.321, 13.714], [8.275, 1.775, 16.986], [6.402, 9.144, 15.121], [3.658, 8.582, 13.774], [6.765, 1.398, 14.935], [1.421, 5.553, 17.156], [0.923, 9.942, 15.598], [4.669, 6.566, 14.676], [4.803, 1.053, 17.279]]}, "run_times": ["melt and quench of 2 cells with the learned potential PET-MAD, 64 runs (164 atoms): 2,017 to 5,329 s each on 4 vCPUs (AMD EPYC, Intel Xeon).", "r²SCAN relaxation, 128 runs (164 atoms): 129 to 757 s each on 16 vCPUs (AMD EPYC, Intel Xeon).", "HSE06 single point, 4 runs (164 atoms): 446 to 732 s each on 16 vCPUs (AMD EPYC, Intel Xeon)."]}